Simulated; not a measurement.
{"formula": "CuInSnS4", "space_group": "Imma", "property": "lattice thermal conductivity", "of": {"temperature_K": 600}, "method": {"name": "the phonons' Boltzmann equation with three-phonon, four-phonon and isotope scattering, and wave-like tunnelling between branches, on forces from r²SCAN", "program": "The DFT code, phono3py 4.13 and FourPhonon 1.3, with our own scripts for the force constants", "known_error": "In our test of r²SCAN near 300 K on 7 crystals with such strongly damped phonons, it was typically a factor of 1.4 from the measured value, and mostly too low."}, "notes": ["The crystal is taken as perfectly ordered, and any mixing of its elements on one kind of site, as in a solid solution, would usually lower the conductivity, and greatly if their masses differ widely.", "The conductivity is a mean over directions, for the perfect lattice as it is at 0 K, whether or not that survives to this temperature.", "The force constants were fitted to the forces in 100 randomly displaced supercells, with Born charges found by perturbation theory with r²SCAN.", "The strongest bonds set the cubic forces' share, which says little of a loosely held atom.", "The carriers' medians are weighted by the heat that each mode carries, and that of the free path needn't be the product of the other two. These medians follow whichever modes still carry the heat, so more scattering can raise them.", "Branches are counted from the lowest at each wavevector.", "The phonons' mesh has 490 wavevectors, and a listed mode's share of the heat is that of all its equivalent wavevectors together. The modes nearest Γ also stand for the longer waves that the mesh misses, so their shares, and those of the lowest frequencies, depend on the mesh. The four-phonon rates are sampled at random, so the lifetime and share of a mode that is scattered mostly that way can be far off.", "Tunnelling between branches is in the conductivity, and is left out of the shares of the heat and of the medians.", "An element's sites are numbered in the order in which the structure lists them.", "Wavevectors q are in the reciprocal axes of the conventional cell.", "The values leave out spin–orbit coupling.", "The remaining notes are on the crystal's structure and ground state.", "r²SCAN puts Cu's and Ag's filled d levels too high, so such a compound's gap is typically 0.6 to 1.1 eV too narrow, and can close."], "caution": "Some of these results are doubtful; see the notes after them.", "structure": {"cell": {"a": 7.462, "b": 7.426, "c": 10.51}, "sites": [["Cu", "4e", 0, 0.25, 0.6164], ["In", "4a", 0, 0, 0], ["Sn", "4c", 0.25, 0.25, 0.25], ["S", "8h", 0, 0.0054, 0.2512], ["S", "8i", 0.2446, 0.25, 0.0065]], "relaxed_in": "r²SCAN", "starting_structure": "a calculated one from the Materials Project"}, "values": {"conductivity_W_per_m_K": 1.9, "conductivity_by_axis_W_per_m_K": {"a": 2.1, "b": 1.6, "c": 1.9}, "isotopically_pure_conductivity_W_per_m_K": 1.9, "conductivity_in_100_nm_grains_W_per_m_K": 1.3, "conductivity_by_axis_within_one_100_nm_grain_W_per_m_K": {"a": 1.5, "b": 1.2, "c": 1.3}, "frequency_below_which_heat_is_carried_in_100_nm_grains_cm-1": {"50%": 47, "90%": 134}, "percent_of_heat_by_the_lowest_three_branches_in_100_nm_grains": 74, "lattice_thermal_diffusivity_mm2_per_s": 0.96, "isochoric_heat_capacity_MJ_per_m3_K": 1.95, "heat_carriers": {"median_free_path_nm": 37, "median_speed_km_per_s": 2.6, "median_lifetime_ps": 11, "percent_of_heat_capacity_that_carries_half_the_heat": 0.4}, "frequency_below_which_heat_is_carried_cm-1": {"50%": 37, "90%": 108}, "percent_of_heat_by_frequency_cm-1": {"0 to 20": 7, "20 to 40": 49, "40 to 60": 24, "60 to 80": 7, "80 to 100": 2, "100 to 120": 3, "120 to 140": 2, "140 to 160": 1, "160 to 180": 0, "180 to 200": 0, "over 200": 5}, "percent_of_heat_by_branch": {"1": 29, "2": 37, "3": 16, "4": 1, "5": 1, "6": 3, "7 to 42": 13}, "modes_that_carry_the_most_heat": [{"branch": 2, "at": "q = (0, 0, 1/5)", "equivalent_wavevectors": 2, "frequency_cm-1": 20, "speed_km_per_s": 3.1, "lifetime_ps": 97, "percent_of_heat": 6.1}, {"branch": 2, "at": "q = (1/7, 0, 0)", "equivalent_wavevectors": 2, "frequency_cm-1": 20, "speed_km_per_s": 3.1, "lifetime_ps": 71, "percent_of_heat": 4.6}, {"branch": 3, "at": "q = (1/7, 0, 0)", "equivalent_wavevectors": 2, "frequency_cm-1": 34, "speed_km_per_s": 5.1, "lifetime_ps": 23, "percent_of_heat": 4.0}, {"branch": 2, "at": "q = (0, 1/7, 1/5)", "equivalent_wavevectors": 4, "frequency_cm-1": 24, "speed_km_per_s": 2.6, "lifetime_ps": 42, "percent_of_heat": 3.3}, {"branch": 1, "at": "q = (1/7, 1/7, 1/5)", "equivalent_wavevectors": 8, "frequency_cm-1": 25, "speed_km_per_s": 2.4, "lifetime_ps": 21, "percent_of_heat": 2.5}, {"branch": 3, "at": "q = (1/7, 0, 1/5)", "equivalent_wavevectors": 4, "frequency_cm-1": 48, "speed_km_per_s": 5.2, "lifetime_ps": 8.1, "percent_of_heat": 2.5}, {"branch": 3, "at": "q = (0, 0, 1/5)", "equivalent_wavevectors": 2, "frequency_cm-1": 30, "speed_km_per_s": 4.6, "lifetime_ps": 16, "percent_of_heat": 2.2}, {"branch": 2, "at": "q = (0, 1/7, 0)", "equivalent_wavevectors": 2, "frequency_cm-1": 20, "speed_km_per_s": 3.0, "lifetime_ps": 37, "percent_of_heat": 2.2}], "heat_capacity_weighted_anharmonic_linewidth_percent_of_frequency": 6.4, "cubic_forces_at_classical_thermal_displacements_percent_of_harmonic": 27, "four_phonon_percent_of_heat_carrying_phonons_scattering": 19, "tunnelling_percent_of_conductivity": 14}, "ground_state": {"method": "r²SCAN", "program": "dft", "energy_above_hull_meV_per_atom": 0, "magnetic_order": "none"}, "notes_on_the_results": {"notes": ["The conductivity would be 24% higher without four-phonon scattering, and unchanged in the relaxation-time approximation.", "Our own correction for the longest sound waves, which phono3py's mesh samples poorly, gives 16% of the conductivity.", "The grains' walls are taken to scatter every phonon. The conductivity in grains includes 0.27 W/(m K) of tunnelling, which was calculated again with the walls' scattering added to the modes' widths. The values by axis within one grain include tunnelling.", "Tunnelling isn't calculated again for the mean values without four-phonon scattering and with one isotope of each element, but is held at 0.27 W/(m K).", "By the fitted force constants, the lowest optical mode at Γ is 57 cm⁻¹, with 69% of its kinetic energy on In, 19% on Sn and 13% on S; and the lowest mode of the waves that double the cell, at q = (1/2, 0, 1/2), is 47 cm⁻¹, moving the atoms mostly along b, with 63% of its kinetic energy on In, 20% on S (16% on S2) and 12% on Cu. A mode can be low because its atoms are heavy, so these shares needn't show which atom is held most loosely.", "At 600 K its phonons are strongly damped. Heat then also shifts their frequencies, which is left out, and can change the value by a third or more.", "A separate calculation of its harmonic spectrum, by frozen waves, found no imaginary mode at its own wavevectors."]}, "run_times": {"this_property": ["Drawing of randomly displaced supercells: 2 s on 4 vCPUs (AMD EPYC).", "r²SCAN single point, 104 runs: from 9 s (42 atoms, 9 k-points) to 38 s (70 atoms, 9 k-points) on 16 vCPUs, summing to 29 min.", "r²SCAN DFPT permittivity and Born charges with their ground state (14 atoms, 72 k-points, 9×9×9 k-mesh for the density and further k-points of its own for the field's response): 3.4 min on 16 vCPUs (AMD EPYC).", "phono3py and FourPhonon, phonon Boltzmann transport with three-phonon scattering and randomly sampled four-phonon processes, after a fit of force constants to given forces (14 atoms, 490 three-phonon q-points): 3.1 min on 16 vCPUs (AMD EPYC).", "Together these used 9.5 vCPU-hours."]}}